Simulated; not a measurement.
{"formula": "HfNb3C4", "space_group": "Pm-3m", "property": "relaxed structure and formation energy", "method": {"name": "r²SCAN", "program": "dft", "known_error": "On alloys and other crystals with few anions or none in our tests, it missed measured formation enthalpies by 0.05 eV per atom and volumes by 1.5% on average. Its competing phases and elements may have used one too. Put on one zero, their energies agreed within 0.13 meV per atom in nine of ten, but about one magnetic run in fifty ended in another state."}, "notes": ["A learned potential took the relaxation's first steps, and DFT finished it. No distortion of lower symmetry was looked for, except any that an order of spins or orbitals brings, so the crystal may be unstable against one.", "The values with spin–orbit coupling rest on a further run, with no atom moved. All the others leave it out.", "The hull is built from a list of measured and predicted phases of these elements, in the same method. Most of those were relaxed by a learned potential and then loosely by DFT, which in a few left the potential's cell as it was.", "In our tests the cohesive energies of 22 transition metals missed by 0.4 eV per atom on average, and a compound carries its elements' errors in proportion.", "The states at the Fermi level are averaged over about 0.1 eV.", "A label such as C1 counts that element's sites, in the structure's order.", "The formation energy is relative to hcp Hf, bcc Nb and graphite.", "Our list of phases has no other structure of this formula, so none was compared."], "values": {"formation_energy_eV_per_atom": -0.749, "energy_above_hull_meV_per_atom": 12, "cohesive_energy_eV_per_atom": 7.76, "band_gap_eV": 0.0, "states_at_fermi_level_per_eV_per_atom": 0.31, "unenhanced_sommerfeld_coefficient_mJ_per_K2_per_mol_of_atoms": 0.74, "density_g_per_cm3": 9.1, "volume_Å3_per_atom": 11.52, "magnetic_order": "none", "formation_energy_with_spin_orbit_eV_per_atom": -0.749, "band_gap_with_spin_orbit_eV": 0.0, "states_at_fermi_level_with_spin_orbit_per_eV_per_atom": 0.31, "dimensions_of_bonding": 3, "is_polar": false, "nearest_neighbours_Å": {"Hf–C": 2.26, "Nb–C": 2.26}, "neighbours": {"Hf": "6 C at 2.26 Å and 12 Nb at 3.19 Å [HfC₆ octahedron]", "Nb": "6 C at 2.26 Å, 4 Hf at 3.19 Å and 8 Nb at 3.19 Å [NbC₆ octahedron]", "C1": "6 Nb at 2.26 Å", "C2": "2 Hf at 2.26 Å and 4 Nb at 2.26 Å"}, "lowest_mixture_of_other_formulas": [{"formula": "HfNbC2", "space_group": "R-3m", "share_of_atoms": 0.5, "formation_energy_eV_per_atom": -0.88, "structure_is_from": "the Materials Project"}, {"formula": "Nb6C5", "space_group": "C2/m", "share_of_atoms": 0.458, "formation_energy_eV_per_atom": -0.699, "structure_is_from": "the Materials Project"}, {"formula": "C", "share_of_atoms": 0.042}], "energy_above_that_mixture_meV_per_atom": 12}, "structure": {"cell": {"a": 4.518}, "sites": [["Hf", "1a", 0, 0, 0], ["Nb", "3c", 0, 0.5, 0.5], ["C", "1b", 0.5, 0.5, 0.5], ["C", "3d", 0.5, 0, 0]], "relaxed_in": "r²SCAN", "before_relaxation": {"source": "a calculated one from the Alexandria database", "space_group": "Pm-3m", "cell": {"a": 4.537}, "sites": [["Hf", "1a", 0, 0, 0], ["Nb", "3c", 0, 0.5, 0.5], ["C", "1b", 0.5, 0.5, 0.5], ["C", "3d", 0.5, 0, 0]]}}, "notes_on_the_results": {"notes": ["No lower state came from starting with parallel or opposed spins."]}, "run_times": {"relaxation_and_ground_state": ["The learned potential PET-MAD, first guess at the structure, which DFT may not use (8 atoms): 10 s on 4 vCPUs (AMD EPYC).", "r²SCAN single point, 11 runs: from 5 s (8 atoms, 500 k-points, light settings) to 28 s (16 atoms, 216 k-points, spin-polarised, light settings) on 4 vCPUs (AMD EPYC), summing to 2.1 min.", "r²SCAN relaxation (8 atoms, 500 k-points, 4 steps): 8 s on 4 vCPUs (AMD EPYC).", "r²SCAN single point with band energies (8 atoms, 500 k-points, bands at 118 k-points): 9 s on 4 vCPUs (AMD EPYC).", "r²SCAN single point with density of states (8 atoms, 256 k-points, 2,048-point k-mesh for the density of states): 6 s on 4 vCPUs (AMD EPYC).", "r²SCAN+SOC single point with density of states (8 atoms, 256 k-points, 2,048-point k-mesh for the density of states): 6 s on 16 vCPUs (AMD EPYC).", "Together these used 12 vCPU-minutes."]}}